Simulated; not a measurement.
{"formula": "Sr3SeS2", "space_group": "P-3m1", "property": "Seebeck coefficient against doping and temperature", "of": {"carriers": "electrons"}, "method": {"name": "Boltzmann equation at a constant relaxation time, on r²SCAN's bands with spin–orbit coupling and without rVV10", "program": "The DFT code and BoltzTraP2 26.3.1", "known_error": "In our only tests with gaps over 1 eV in r²SCAN, on three oxides and TiCoSb, whose gaps reach 2.2 eV, it fell short of all 14 measured coefficients, typically by a third. Our checks add no k-points between the lines that a note describes, so a value can occasionally be off by several times what they show, above all where many bands cross near an edge, as in a supercell."}, "notes": ["Each mass is that of one parabolic band with as many electrons and the same conductivity or Seebeck coefficient.", "The values without an axis are for grains of all orientations side by side.", "While one sign of carrier conducts, the coefficient depends on how the relaxation time changes with energy, and not on its length. The second set of values has scattering in proportion to the density of states, which in doped crystals missed measurements by more, nearly always falling short, and sometimes had the wrong sign.", "The highest power factor is sought among the dopings of 10¹⁷ to 10²¹ per cm³ that give the coefficient the carriers' own sign, and leave the Fermi level within 0.5 eV of the gap.", "Doping only moves the Fermi level in the static crystal's bands, which is crude at 10²¹ per cm³. Phonon drag and polarons are left out, and whether the crystal can be so doped or so heated isn't calculated.", "The remaining notes are on the crystal's structure and ground state.", "The gap in r²SCAN+rVV10 is typically 20 to 30% too narrow, by our tests."], "values": {"net_doping_per_cm3": [1e+18, 1e+19, 1e+20, 1e+21], "seebeck_coefficient_microvolt_per_K": {"300 K": [-495, -299, -124, -31], "600 K": [-585, -388, -198, -61], "900 K": [-638, -440, -247, -88]}, "seebeck_coefficient_with_scattering_by_density_of_states_microvolt_per_K": {"300 K": [-451, -257, -92, -18], "600 K": [-539, -342, -158, -37], "900 K": [-591, -393, -202, -57]}, "seebeck_coefficient_by_axis_microvolt_per_K": {"a": {"300 K": [-495, -299, -124, -31], "600 K": [-585, -388, -198, -61], "900 K": [-638, -440, -247, -89]}, "c": {"300 K": [-495, -300, -124, -30], "600 K": [-585, -388, -198, -60], "900 K": [-638, -440, -246, -86]}}, "conductivity_over_relaxation_time_1e18_per_ohm_m_s": {"300 K": [0.068, 0.68, 6.7, 62], "600 K": [0.067, 0.67, 6.6, 62], "900 K": [0.065, 0.65, 6.5, 61]}, "conductivity_over_relaxation_time_by_axis_1e18_per_ohm_m_s": {"a": {"300 K": [0.068, 0.68, 6.7, 62], "600 K": [0.067, 0.67, 6.6, 62], "900 K": [0.065, 0.65, 6.5, 61]}, "c": {"300 K": [0.068, 0.68, 6.7, 62], "600 K": [0.066, 0.66, 6.6, 61], "900 K": [0.065, 0.65, 6.4, 60]}}, "fermi_level_above_the_conduction_band_bottom_eV": {"300 K": [-0.08, -0.02, 0.07, 0.34], "600 K": [-0.22, -0.1, 0.04, 0.34], "900 K": [-0.38, -0.2, 0.0, 0.32]}, "conductivity_mass_in_electron_masses": {"300 K": [0.41, 0.41, 0.42, 0.45], "600 K": [0.42, 0.42, 0.43, 0.46], "900 K": [0.43, 0.43, 0.44, 0.46]}, "seebeck_mass_in_electron_masses": {"300 K": [1.0, 1.0, 1.0, 1.0], "600 K": [1.0, 1.0, 1.0, 1.0], "900 K": [1.0, 1.0, 1.0, 1.0]}, "highest_power_factor_over_relaxation_time_1e10_W_per_m_K2_s": {"300 K": 10, "600 K": 29, "900 K": 52}, "doping_at_that_power_factor_per_cm3": {"300 K": 9e+19, "600 K": 3e+20, "900 K": 4e+20}, "seebeck_coefficient_at_that_power_factor_microvolt_per_K": {"300 K": -132, "600 K": -133, "900 K": -135}, "gap_of_these_bands_eV": 2.61}, "structure": {"cell": {"a": 4.306, "c": 10.556}, "sites": [["Sr", "1a", 0, 0, 0], ["Sr", "2d", "1/3", "2/3", 0.3259], ["Se", "1b", 0, 0, 0.5], ["S", "2d", "1/3", "2/3", 0.837]], "relaxed_in": "r²SCAN+rVV10", "starting_structure": "a calculated one from the Open Quantum Materials Database"}, "ground_state": {"method": "r²SCAN+rVV10", "program": "dft", "energy_above_hull_meV_per_atom": 5, "magnetic_order": "none"}, "notes_on_the_results": {"notes": ["The bands have a gap of 2.61 eV, against a gap of 2.71 eV without spin–orbit coupling.", "Within 0.3 eV of their bottom, the conduction bands have minima at M (3 valleys). Valleys with a barrier of under 15 meV between them count as one. Where two bands cross, the interpolation can make the crossing look like a valley.", "The sums count the calculated bands' states within 1.2 eV of the band edges, with BoltzTraP2's limit on the Fermi function's argument (fd._FD_XMAX) set to 60. For the second set, our script finds the mean squared velocity at each energy in bins of 0.005 meV, on up to eight randomly shifted k-meshes.", "BoltzTraP2 interpolated the bands from 469 k-points that symmetry leaves distinct, and misses further points near the edges by about 1 meV. The crystal's lattice planes lie up to 10.6 Å apart, so each k-point near a band edge was put on a line of 12 across the zone, at right angles to those planes. As a check, the sums were repeated with lines of half as many, and with a Fourier series that is smoother from one line to the next, each time with other random shifts. That changes the given tables of Seebeck coefficients and conductivities by 3% or less, with a coefficient's size taken as at least 86 μV/K and at most 500."]}, "run_times": {"this_property": ["r²SCAN single point, 2 runs (6 atoms): 6 s (81 k-points) and 8 s (243 k-points) on 4 vCPUs (AMD EPYC).", "r²SCAN single point with band energies, 2 runs (6 atoms, 81 k-points): 6 s (bands at 11 k-points) and 9 s (bands at 58 k-points) on 4 vCPUs (AMD EPYC).", "r²SCAN+SOC single point with band energies, 3 runs (6 atoms, 81 k-points): from 8 s (bands at 31 k-points) to 12 s (bands at 91 k-points) on 16 vCPUs (AMD EPYC), summing to 31 s.", "r²SCAN+SOC single point with band energies, 2 runs (6 atoms, 81 k-points): 92 s (bands at 142 k-points) and 94 s (bands at 141 k-points) on 4 vCPUs (Intel Xeon).", "BoltzTraP2, band interpolation and Boltzmann transport, 3 runs (6 atoms, 8 bands): from 18 s (469 irreducible k-points) to 19 s (364 irreducible k-points) on 4 vCPUs (AMD EPYC), summing to 55 s.", "BoltzTraP2, band interpolation and search for valleys (6 atoms, 8 bands, 192 irreducible k-points): 2 s on 4 vCPUs (AMD EPYC).", "Together these used 26 vCPU-minutes."]}}